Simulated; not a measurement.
{"material": "amorphous Ge₂₁Te₅₁Se₂₈", "nominal_atomic_percent": {"Ge": 21.0, "Se": 28.0, "Te": 51.0}, "how_its_cells_were_made": "A learned potential (a NEP) cooled 6 melts of about 100 atoms (starting temperature 1200 K) at 0.7 K/ps, under 0.3 GPa, and another, PET-MAD, annealed them. VASP, in r²SCAN+rVV10 without spin, then relaxed each glass's atoms and volume at 0 K. The melts were cooled under a load, which was chosen to bring six trial glasses near their measured densities. So fast a quench leaves more disorder than a real glass has, and the composition may really crystallise or unmix.", "cell": "Number 2 of 6. One cell's values scatter about the glass's.", "atoms_in_the_cell": {"Ge": 21, "Se": 28, "Te": 51}, "structure": {"method": "A learned potential's quench, last relaxed in r²SCAN+rVV10 by our DFT code.", "cubic_cell_side_angstrom": 15.144, "positions_angstrom": {"Ge": [[2.5, 9.11, 11.09], [2.85, 15.08, 6.68], [5.39, 14.38, 3.78], [8.44, 4.55, 9.81], [4.51, 9.75, 8.37], [11.27, 11.82, 11.05], [1.51, 2.35, 9.0], [4.12, 9.06, 4.82], [13.19, 2.57, 10.8], [7.32, 2.04, 1.78], [7.03, 0.51, 13.6], [14.35, 14.58, 9.15], [11.49, 11.06, 13.99], [2.51, 11.74, 3.4], [0.24, 2.2, 0.65], [2.47, 13.97, 9.95], [11.63, 7.35, 5.2], [12.02, 9.96, 2.61], [7.34, 7.74, 8.04], [1.93, 0.01, 2.75], [8.61, 13.15, 13.46]], "Se": [[8.78, 4.73, 12.17], [4.33, 6.8, 5.57], [0.17, 1.56, 2.99], [6.48, 1.01, 11.37], [5.43, 10.47, 6.26], [2.58, 4.22, 7.95], [3.49, 0.95, 9.36], [1.9, 9.97, 4.88], [13.36, 11.19, 4.15], [9.35, 0.17, 14.1], [2.44, 1.96, 15.07], [5.94, 2.11, 14.95], [13.04, 10.58, 0.53], [12.39, 12.94, 12.85], [3.96, 1.11, 3.4], [5.82, 8.77, 12.63], [0.49, 14.48, 11.11], [2.19, 12.98, 7.84], [0.41, 3.01, 11.0], [6.3, 13.39, 13.87], [14.28, 12.34, 8.26], [4.81, 12.24, 2.9], [1.52, 13.62, 4.54], [11.33, 9.64, 12.05], [5.23, 7.53, 9.04], [9.33, 11.42, 14.92], [6.1, 4.26, 9.47], [9.25, 6.4, 8.57]], "Te": [[5.68, 3.49, 11.84], [13.49, 1.01, 14.5], [11.05, 1.66, 3.13], [7.58, 14.66, 2.43], [15.1, 1.18, 7.28], [0.17, 5.72, 5.0], [13.22, 8.41, 6.96], [9.57, 14.64, 6.4], [1.22, 11.62, 1.21], [12.14, 0.17, 10.22], [5.63, 14.07, 6.4], [12.65, 13.47, 3.25], [7.45, 5.95, 2.55], [12.1, 3.95, 8.82], [9.8, 2.44, 9.16], [12.19, 14.71, 5.66], [8.57, 1.89, 5.35], [14.77, 6.32, 7.88], [10.83, 4.92, 5.69], [4.78, 6.44, 12.92], [4.59, 8.86, 2.22], [12.79, 3.75, 4.12], [5.84, 3.84, 3.12], [7.45, 5.59, 14.87], [12.58, 7.43, 2.77], [2.82, 4.54, 1.59], [15.13, 4.79, 1.05], [9.92, 9.33, 5.58], [9.66, 3.03, 1.16], [11.52, 6.7, 14.39], [8.92, 12.91, 10.89], [3.41, 12.24, 11.54], [2.63, 6.33, 11.05], [6.86, 7.06, 5.52], [2.0, 9.37, 8.45], [11.78, 11.92, 8.5], [8.26, 10.0, 8.97], [5.59, 11.55, 9.98], [2.32, 7.34, 2.18], [12.44, 3.28, 13.23], [1.16, 8.18, 14.42], [9.46, 10.28, 3.04], [14.12, 6.87, 10.76], [6.44, 1.51, 7.14], [1.12, 5.66, 13.43], [11.16, 5.9, 11.71], [9.02, 7.82, 14.68], [2.1, 14.22, 0.35], [2.02, 3.72, 5.51], [8.17, 8.83, 11.64], [15.01, 9.26, 11.74]]}}, "density": {"method": "The volume that VASP's r²SCAN+rVV10 gave after the learned potential's quench.", "known_error": "It was about 4% under the measured density in 32 chalcogenide glasses and films.", "g_per_cm3": 4.9}, "thermal_conductivity": {"method": "Calculated by the harmonic theory of Allen and Feldman, in r²SCAN+rVV10 without spin, by our plane-wave PAW DFT code. That relaxed the cell's atoms again at its volume, to 0.003 eV/Å, and found its force constants by perturbation theory, at 300 eV and Γ. They were interpolated to 4×4×4 wavevectors, with the long-ranged forces of the Born charges. A mode's diffusivity sums its couplings to the others by the heat flux, and we gave that sum's delta function a Gaussian's standard deviation of 0.3 meV, which is four spacings of the lower half of the modes. The modes have Bose–Einstein statistics, and the structure is frozen at every temperature. Anharmonicity, the long free paths of sound waves, any electrons' heat and a film's interfaces are left out.", "known_error": "It usually reads low, and it failed its check on changes. For about 35 chalcogenide glasses and films at room temperature, it gave a median of about 0.75 of the measured value, and 0.6 to 1.15 for eight in ten. Most bulk selenides read about 0.7, as did Ge₂Sb₂Te₅, the best-measured film, while one laboratory's films and two Te-rich glasses mostly read high. It followed the changes among bulk Ge–Ga–Se glasses, but among like tellurides it did worse than assuming none. Other temperatures are unchecked, and many such glasses soften or crystallise below 600 K.", "cautions": ["Some of these results are doubtful; see the notes after them."], "at_300_k_w_per_m_k": 0.127, "along_x_y_and_z_at_300_k_w_per_m_k": [0.106, 0.157, 0.118], "by_temperature_w_per_m_k": {"100 K": 0.12, "150 K": 0.124, "200 K": 0.126, "250 K": 0.126, "300 K": 0.127, "400 K": 0.127, "500 K": 0.128, "600 K": 0.128}, "notes_on_the_results": {"cautions": ["In this cell, some interpolated modes away from Γ are imaginary, and are left out.", "In this cell, halving or doubling the Gaussian changes the value at 300 K by 12%.", "In this cell, halving or doubling the Gaussian changes the value at 100 K by 13%."]}}, "dielectric_response": {"method": "Perturbation theory in r²SCAN+rVV10 by our DFT code, on one shifted k-point, with the ions' part from the harmonic modes at Γ. One soft mode can dominate that part in a cell.", "known_error": "These weren't checked against measurements, and defect levels in a quenched cell's gap can inflate them. In 99 chalcogenide cells the electronic constant was a median 6% above that of a method in VASP, and the static one 9%. In this cell, the program warned that the k-points may be too few for this response.", "electronic_dielectric_constant": 11.3, "static_dielectric_constant": 19.0, "mean_born_charges_e": {"Ge": 2.33, "Se": -1.39, "Te": -0.2}}, "run_times": ["r²SCAN+rVV10 relaxation, perturbation theory with a field and Allen–Feldman sums in our DFT code (100 atoms): 3,082 s on 16 vCPUs (AMD EPYC)."]}